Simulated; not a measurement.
{"formula": "TlAgSr2I6", "space_group": "R3", "property": "orbital make-up of the electronic states", "method": {"name": "r²SCAN+rVV10, with Löwdin's projections of the states", "program": "our DFT code", "known_error": "In our tests on 61 crystals, our DFT code and VASP agreed within 0.05 eV on a centre and 1 point on a share nine times in ten, but another choice of orbitals often changes a share by 10 to 60% of itself, and typically moves a centre by 0.1 eV, or by 0.3 for an early metal's d and 0.7 for a metal's p."}, "notes": ["Our DFT code projects the states on free atoms' orbitals, made orthogonal by Löwdin's method, and our own script averages over energy, so counts and shares are approximate.", "A shell's centre is the mean energy of the middle 80% of its filled states, over all its element's atoms, and its marks are the means around their 10% and 90% points. Its count includes its share of the bonds, so a formally empty shell has one too.", "Energies are from the valence-band top, and states are counted down to −12 eV, or −17 for Tl 6s, Tl 6p and I 5p. A shell may have gaps between its marks, so its centre is a mean and needn't be a level. Weight in a distant band can pull a mark far out, and the centre too.", "The shares of the highest filled and the lowest empty state are means over any states that are degenerate with them. Those within 0.3 eV can differ, since a flatter band nearby can outweigh that state.", "The empty d shell of Sr is projected on for the shares, and not for the counts.", "The d shell of Sr is wide enough to take in part of the neighbours' states, so its weight in the filled states can be too high.", "These states are calculated without spin–orbit coupling, which would split I 5p and Tl 6p.", "The remaining notes are on the crystal's structure and ground state.", "r²SCAN+rVV10 puts Cu's and Ag's filled d levels too high, so such a compound's gap is typically 1 to 2 eV too narrow, and can close.", "With spin–orbit coupling a gap in r²SCAN+rVV10 is usually too narrow, so it needn't be nearer the real one than the gap without."], "caution": "Some of these results are doubtful; see the notes after them.", "structure": {"cell": {"a": 8.097, "c": 22.304}, "sites": [["Tl", "3a", 0, 0, 0], ["Ag", "3a", 0, 0, 0.4917], ["Sr", "3a", 0, 0, 0.3073], ["Sr", "3a", 0, 0, 0.8164], ["I", "9b", 0.0139, 0.3544, 0.233], ["I", "9b", 0.0135, 0.7055, 0.4067]], "relaxed_in": "r²SCAN+rVV10", "starting_structure": "a calculated one from the Alexandria database"}, "values": {"filled_shells": {"Tl 6s": {"electrons_per_atom": 2.0, "centre_eV": -4.1, "lower_mark_eV": -5.0, "upper_mark_eV": -0.4}, "Tl 6p": {"electrons_per_atom": 1.0, "centre_eV": null, "lower_mark_eV": null, "upper_mark_eV": -1.1}, "Ag 4d": {"electrons_per_atom": 10.0, "centre_eV": -2.65, "lower_mark_eV": -3.3, "upper_mark_eV": -1.1}, "I 5p": {"electrons_per_atom": 5.6, "centre_eV": -1.82, "lower_mark_eV": -3.1, "upper_mark_eV": -0.7}}, "shares_within_0.3_eV_of_the_valence_band_top_percent": {"I 5p": 68, "Ag 4d": 14, "Tl 6s": 13, "Sr 4d": 2, "Tl 6p": 1, "the rest": 1}, "shares_within_0.3_eV_of_the_conduction_band_bottom_percent": {"Tl 6p": 25, "Sr 4d": 16, "I 5p": 8, "the rest": 51}, "shares_of_the_highest_filled_state_percent": {"I 5p": 67, "Tl 6s": 15, "Ag 4d": 15, "Sr 4d": 3, "the rest": 1}, "shares_of_the_lowest_empty_state_percent": {"Tl 6p": 31, "Sr 4d": 16, "I 5p": 6, "the rest": 48}}, "ground_state": {"method": "r²SCAN+rVV10", "program": "our DFT code", "energy_above_hull_meV_per_atom": 62, "magnetic_order": "none"}, "notes_on_the_results": {"notes": ["Part of Tl 6p lies far down, among the s bands, which pull its lower mark down to −11.9 eV, and can pull its centre too, which comes out at −3.61 eV, so neither is given as a value.", "The rest of the states lies in shells that aren't named, such as most elements' outer s, or in no orbital, as between the atoms. At the conduction-band bottom it is so large that the named shells are a poor description. Most metals' empty p shells aren't projected on, so their neighbours' counts and shares take in part of that weight."]}, "run_times": {"this_property": ["Our DFT code, r²SCAN+rVV10 single point with density of states, 2 runs (10 atoms, 4×4×4 k-mesh, 9×9×9 k-mesh for the density of states): 64 to 98 s each on 16 vCPUs (Intel Xeon).", "Of these, the runs added for the analysis of the shells (methods run: r²SCAN+rVV10) used 17 vCPU-minutes.", "Of these, the runs added for the analysis of the band edges (methods run: r²SCAN+rVV10) used 26 vCPU-minutes.", "A calculation may also rest on runs that weren't added for it."]}}